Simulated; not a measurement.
{"formula": "Nb6FeAl2", "space_group": "P-62m", "property": "Bader charges", "method": {"name": "r²SCAN, with Bader's analysis of the density", "program": "our DFT code", "known_error": "In our tests on over 100 crystals, our DFT code's and VASP's mean charges of an element differed by 0.01 e in the median, and by about 0.3 e at most, in perchlorates, where our DFT code's match a calculation with all the electrons."}, "notes": ["Sites are numbered by element in the order of the structure's list, and are given only where an element's atoms differ by 0.05 e or more.", "A Bader charge is not an oxidation state: in a salt it's usually smaller, and in an alloy it also counts how the atoms share the space.", "Our own script averages the atoms' charges, and gives any maximum of the density on a bond between two like atoms of a non-metal or metalloid to those atoms.", "Electrons between the atoms, as in an electride, count as an atom's unless the density has a maximum there.", "The remaining notes are on the crystal's structure and ground state.", "r²SCAN puts the magnetic metals Cr, Fe and Co too low in energy beside many of their compounds, so one that has been made can seem unstable, most of all where that element is among its competing phases.", "r²SCAN can give a metal moments that are too large, or that the real one lacks, and can choose the wrong order."], "structure": {"cell": {"a": 7.291, "c": 3.304}, "sites": [["Nb", "3f", 0.41, 0, 0], ["Nb", "3g", 0.7471, 0, 0.5], ["Fe", "1a", 0, 0, 0], ["Al", "2d", "1/3", "2/3", 0.5]], "relaxed_in": "r²SCAN", "starting_structure": "a calculated one from the Alexandria database"}, "values": {"mean_charges_e": {"Nb": 0.39, "Fe": -1.39, "Al": -0.47}, "charges_of_unlike_sites_e": {"Nb1": 0.32, "Nb2": 0.46}, "mean_basin_volumes_Å3": {"Nb": 17.4, "Fe": 16.0, "Al": 15.9}}, "ground_state": {"method": "r²SCAN", "program": "our DFT code", "energy_above_hull_meV_per_atom": 104, "magnetic_order": "ferromagnetic"}, "run_times": {"this_property": ["Our DFT code, r²SCAN single point with Bader charges (9 atoms, 720 k-points, spin-polarised): 2.2 min on 4 vCPUs (AMD EPYC)."]}}